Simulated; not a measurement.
{"formula": "CoIrGa2", "space_group": "P4/mmm", "property": "magnetic ground state among collinear orders", "method": {"name": "r²SCAN", "program": "dft", "known_error": "On metals of V to Ni other than oxides and halides in our tests, it told rightly whether a magnet has a net moment or is an antiferromagnet in 82 of 96, made strong magnets' net moments 14% too large on average, and gave moments to 13 of 22 that have no magnetic order. Its competing phases and elements may have used any of our builds. Put on one zero, their energies agreed within 0.13 meV per atom in nine of ten, but about one magnetic run in fifty ended in another state."}, "notes": ["The moments are spins alone, and a site's is that within a sphere whose radius is about 0.4 of its atom's shortest bond.", "The values with spin–orbit coupling rest on a further run, with no atom moved and the spins started along c. All the others leave it out.", "r²SCAN puts the magnetic metals Cr, Fe and Co too low in energy beside many of their compounds, so one that has been made can seem unstable, most of all where that element is among its competing phases.", "Plain r²SCAN's moments in the antiferromagnetic metals that we tested were about right where the measured ones are large, but 1 to 2 μB too high where those are about 2 μB or less. Plain r²SCAN also gives moments, small or large, to many metals that have no magnetic order."], "caution": "Some of these results are doubtful; see the notes after them.", "structure": {"cell": {"a": 4.226, "c": 2.927}, "sites": [["Co", "1a", 0, 0, 0], ["Ir", "1c", 0.5, 0.5, 0], ["Ga", "2e", 0, 0.5, 0.5]], "relaxed_in": "r²SCAN", "starting_structure": "a calculated one from the Alexandria database"}, "values": {"magnetic_order": "antiferromagnetic", "kind_of_order_is_decided_in_this_method": true, "net_moment_μB_per_formula_unit": 0.0, "site_moments_μB": {"Co": [1.26, -1.26]}, "with_spin_orbit": {"sizes_of_spin_moments_μB": {"Co": 1.27}}, "without_it_on_the_same_k_points": {"sizes_of_spin_moments_μB": {"Co": 1.29}}, "list_of_orders": [{"order": "spins opposed in none of the Co–Co pairs at 2.94 Å and all at 4.21 Å", "energy_meV_per_magnetic_atom": -40}, {"order": "the ground state's order (spins opposed in all of the Co–Co pairs at 2.94 Å and all at 4.21 Å)", "energy_meV_per_magnetic_atom": -40}, {"order": "spins opposed in half of the Co–Co pairs at 2.94 Å and all at 4.21 Å", "energy_meV_per_magnetic_atom": -37}, {"order": "spins opposed in none of the Co–Co pairs at 2.94 Å and half at 4.21 Å", "energy_meV_per_magnetic_atom": -3.8}, {"order": "parallel spins (1.0 μB on Co)", "energy_meV_per_magnetic_atom": 0}]}, "ground_state": {"method": "r²SCAN", "program": "dft", "energy_above_hull_meV_per_atom": 78}, "notes_on_the_results": {"notes": ["By their coarse meshes of k-points, the list's energies can be several meV off.", "Another structure of this formula, one from the Materials Project in space group Fm-3m, lies 45 meV per atom below the crystal.", "Spins are opposed in all of the Co–Co pairs at 2.93 Å and in all at 4.23 Å. The spins form alternating (111) layers, 2.1 Å apart.", "This is the lowest state found from ten collinear starts. The list's distances and energies, per Co, are from rougher runs with fewer k-points, on the structure relaxed from parallel spins. With the two compared states relaxed and with the full k-points, this state lies 44 meV per Co below parallel spins. The order that is lowest in the list has no final run to set against this one, so the pattern of the opposed spins is in doubt. The list leaves out further states, from +10.2 up."]}}